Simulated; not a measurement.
{"formula": "Ni3Al", "space_group": "Pm-3m", "property": "sound speeds, the Debye temperature, and rough estimates of the thermal conductivity", "method": {"name": "Christoffel's equation for sound, starting from the crystal as relaxed in BLYP", "program": "dft", "run_in": "BLYP", "by_quantity": ["Debye temperature, longitudinal speed of sound, transverse speed of sound: BLYP, from the elastic constants"], "in_general": "The elastic constants, from strained cells in the ground state's own method, give the speeds and the Debye temperature. Cahill's model gives the conductivity of a glass, and Slack's formula a rough one for the crystal, with no scattering calculated and the anharmonicity guessed from Poisson's ratio. In our test on 51 measured crystals, with r²SCAN's elastic constants, Slack's was typically off by a factor of 2.6, either way. The ground state's own program gives the stresses. Our own scripts fit the elastic constants to them, and apply the published formulas."}, "values": {"longitudinal_sound_speed_of_a_polycrystal_in_km/s": 5.97, "shear_sound_speed_of_a_polycrystal_in_km/s": 3.16, "Debye_mean_of_the_sound_speeds_in_km/s": 3.49, "highest_sound_speed_in_any_direction_in_km/s": 6.42, "lowest_sound_speed_in_any_direction_in_km/s": 2.44, "acoustic_impedance_of_a_polycrystal_in_MRayl": 42.7, "Debye_temperature_from_the_elastic_constants_in_K": 456, "least_lattice_thermal_conductivity_at_300_K_by_Cahill's_model_in_W/(m_K)": 1.12, "lattice_thermal_conductivity_at_300_K_by_Slack's_formula_in_W/(m_K)": null}, "structure": {"cell": {"a": 3.614}, "sites": [["Ni", "3c", 0, 0.5, 0.5], ["Al", "1a", 0, 0, 0]], "relaxed_in": "BLYP", "starting_structure": "a calculated one from the Materials Project"}, "notes_on_the_results": {"notes": ["Sound, from the elastic constants by the DFT code's BLYP: in a polycrystal 5.97 km/s lengthwise and 3.16 in shear, from a bulk modulus of 160 GPa, a shear modulus of 71.4 GPa and a density of 7.14 g/cm³. Its acoustic impedance is 42.7 MRayl.", "The three waves' speeds in km/s are 5.51, 3.76 and 3.76 along a. Over all directions they range from 2.44 to 6.42.", "Debye temperature: 456 K, from a mean speed of 3.49 km/s, which is over the single crystal's directions and weights the slowest waves most.", "Cahill's model gives 1.12 W/(m K) at 300 K for the conductivity that its lattice would have as a glass, which is roughly the least that it could have.", "In BLYP it is a metal, whose electrons carry and scatter heat, so Slack's estimate is left out."]}, "run_times": {"this_calculation": ["BLYP relaxation in a fixed cell for the elastic constants, 3 runs (4 atoms, 20×20×20 k-mesh, spin-polarised, 1 step): 6 to 30 s each on 16 vCPUs, summing to 63 s."]}}